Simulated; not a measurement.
{"formula": "YScO3", "space_group": "P6_3cm", "property": "spontaneous polarisation and its reversal", "method": {"name": "r²SCAN, by the Berry phase along a path from a relaxed non-polar structure, at 0 K", "program": "The DFT code, with our own scripts for that structure, the path, the branch and the barrier", "known_error": "In our tests on 22 ferroelectric phases, the polarisation at 0 K was typically 28% from the one measured at finite temperature and usually too high, by half or more in all five with barriers under 5 meV per atom. At worst it was 6.6 times the measured one in SrBi₂Ta₂O₉ and 3.5 times in Sn₂P₂S₆, or 1.9 and 2.3 times other published values, which we took up only after seeing those misses. No measurement tests the barrier or the field."}, "notes": ["The polarisation is the change from the reference, a non-polar structure halfway to the reversed crystal, on the one branch that the Berry phase follows over 5 points of a path from there to the crystal, which are interpolated and not relaxed. It is the charge that this route carries, and one that moves other atoms, or turns whole molecules, can give another size or the opposite sign.", "The reference was relaxed with its symmetry held, and is given with its own axes, origin and order of sites.", "The shifts of the crystal's sites run from the reference to the crystal, and are measured from the mean of the O atoms.", "The reference is the top of the path. Another route could be easier.", "The ideal field comes from the path's steepest slope of the energy against the polarisation, with the whole crystal turning over at once. Real crystals switch at far lower fields, by moving the walls between domains, if they don't break down first.", "Of four far references that were found, DFT was given only the two that a learned potential, PET-OMat, chose after relaxing each itself. No value here is the potential's.", "The remaining notes are on the crystal's structure and ground state.", "The gap in r²SCAN is typically 20 to 30% too narrow, by our tests."], "caution": "Some of these results are doubtful; see the notes after them.", "structure": {"cell": {"a": 6.168, "c": 12.178}, "sites": [["Y", "2a", 0, 0, 0], ["Y", "4b", "1/3", "2/3", 0.0382], ["Sc", "6c", 0.3337, 0, 0.2726], ["O", "2a", 0, 0, 0.2979], ["O", "4b", "1/3", "2/3", 0.2532], ["O", "6c", 0.3081, 0, 0.105], ["O", "6c", 0.3588, 0, 0.4392]], "relaxed_in": "r²SCAN", "starting_structure": "a calculated one from the Materials Project"}, "values": {"spontaneous_polarisation_μC_per_cm2": 6.1, "switching_barrier_upper_bound_meV_per_atom": 1.8, "polar_well_depth_upper_bound_meV_per_atom": 1.8, "ideal_switching_field_upper_bound_MV_per_cm": 5.3, "its_components_along_the_axes_μC_per_cm2": {"c": 6.1}, "quanta_between_branches_μC_per_cm2": {"c": 48.6}, "shifts_along_the_polarisation_Å": {"Y1": -0.01, "Y2": 0.09, "Sc": 0.02, "O1": 0.04, "O2": -0.07, "O3": 0.02, "O4": 0.02}, "reference_band_gap_eV": 3.61, "reference_energy_above_the_crystal_meV_per_atom": 1.8, "reference_structure": {"space_group": "P-3c1", "cell": {"a": 6.167, "c": 12.2}, "sites": [["Y", "2b", 0, 0, 0], ["Y", "4d", "1/3", "2/3", 0.0203], ["Sc", "6f", 0.333, 0, 0.25], ["O", "2a", 0, 0, 0.25], ["O", "4d", "1/3", "2/3", 0.2263], ["O", "12g", 0.0267, 0.3465, 0.4171]]}}, "ground_state": {"method": "r²SCAN", "program": "dft", "energy_above_hull_meV_per_atom": 24, "magnetic_order": "none"}, "notes_on_the_results": {"notes": ["The path has a gap at every point that was calculated.", "Another reference, in space group P6_3/mmc, lies 12.6 meV per atom above the crystal. Its unrelaxed path's barrier is 12.6 meV per atom. It gives the same polarisation.", "The search went on to far references, which take a large shear, or a shift of over 1.2 Å for some atom or 0.56 Å as a root mean square. Their paths' values are printed only for comparison, since a real crystal may well not switch by so long a route.", "A far one, in space group C2/c, lies 259 meV per atom above the crystal. Its unrelaxed path's barrier is 375 meV per atom, and it carries 6.1 μC/cm².", "A far one, in space group C2/c, lies 289 meV per atom above the crystal. Its unrelaxed path's barrier is 471 meV per atom, and it carries 6.1 μC/cm².", "The remaining notes are on the crystal's structure and ground state.", "Another structure of this formula, one from the Materials Project in space group Pnma, lies 9 meV per atom below the crystal."]}, "run_times": {"this_property": ["r²SCAN relaxation, 5 runs (30 atoms): from 5 s (32 k-points, 5 steps) to 22 s (24 k-points, 16 steps) on 16 vCPUs (AMD EPYC), summing to 59 s.", "r²SCAN single point, 3 runs (30 atoms): from 8 s (108 k-points) to 14 s (96 k-points) on 16 vCPUs (AMD EPYC), summing to 35 s.", "r²SCAN single point, 2 runs: 6 s (10 atoms, 363 k-points) and 21 s (30 atoms, 108 k-points) on 4 vCPUs (AMD EPYC).", "r²SCAN single point with band energies, 5 runs (30 atoms): from 9 s (24 k-points, bands at 10 k-points) to 14 s (24 k-points, bands at 43 k-points) on 16 vCPUs (AMD EPYC), summing to 57 s.", "r²SCAN single point with band energies, 3 runs: from 5 s (10 atoms, 98 k-points, bands at 6 k-points) to 19 s (30 atoms, 36 k-points, bands at 4 k-points) on 4 vCPUs (AMD EPYC), summing to 39 s.", "r²SCAN single point with Berry-phase polarisation, 11 runs (30 atoms): from 48 s to 75 s (both of those: 32 k-points) on 4 vCPUs (AMD EPYC), summing to 11 min.", "r²SCAN single point with Berry-phase polarisation, 20 runs (30 atoms, 48 k-points): 50 to 78 s each on 16 vCPUs (AMD EPYC), summing to 20 min.", "The learned potential PET-OMat, screening of polarisation-switching paths (30 atoms, 4 paths): 37 s on 4 vCPUs (AMD EPYC).", "Together these used 6.8 vCPU-hours."]}}